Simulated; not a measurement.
{"formula": "AgCuBr4", "space_group": "C2/c", "property": "band gap", "method": {"name": "HSE06, without phonons or spin–orbit coupling", "program": "dft", "known_error": "In our tests on 44 magnetic insulators of 3d metals, HSE06 missed the measured gap, mostly an edge of absorption, by 0.7 eV on average, and was usually too wide."}, "notes": ["Whether the gap is direct is judged in the zone of the magnetic cell, which is twice as large as the crystal's primitive cell and folds its bands.", "HSE06 can hold up moments and open a false gap in a compound of more than divalent copper that is really a metal.", "The remaining notes are on the crystal's structure and ground state.", "r²SCAN binds monovalent Cu in halides too weakly against divalent Cu and the metal, by 0.3 to 0.5 eV for each Cu atom in our tests against measurement. So it makes the real CuCl, CuBr and CuI unstable, and halides with less Cu too stable.", "A non-collinear magnetic order, of which none was calculated, may be lower.", "r²SCAN+rVV10 can choose the wrong magnetic order, or give one to a crystal that really has none."], "caution": "The crystal's structure or ground state is in some doubt; see the notes after the results.", "values": {"band_gap_eV": 0.99, "gap_type": "indirect", "least_direct_gap_eV": 1.09, "sizes_of_the_largest_moments_within_atomic_spheres_μB": {"Cu": 0.56, "Ag": 0.29, "Br": 0.2}}, "structure": {"cell": {"a": 7.215, "b": 14.177, "c": 7.289, "beta": 119.95}, "sites": [["Ag", "4e", 0, 0.1809, 0.25], ["Cu", "4e", 0, 0.6837, 0.25], ["Br", "8f", 0.2368, 0.1936, 0.753], ["Br", "8f", 0.2301, 0.438, 0.7488]], "relaxed_in": "r²SCAN+rVV10", "starting_structure": "a calculated one from the Alexandria database"}, "ground_state": {"method": "r²SCAN+rVV10", "program": "dft", "energy_above_hull_meV_per_atom": 11, "band_gap_eV": 0.18, "magnetic_order": "antiferromagnetic"}, "notes_on_the_results": {"notes": ["The remaining notes are on the crystal's structure and ground state.", "In its magnetic order, a distortion strains the crystal by up to 0.8% and shifts atoms by up to 0.03 Å, which is averaged out in the structure that is given."]}, "run_times": {"this_property": ["HSE06 single point with band energies, 4 runs (24 atoms, 18 k-points, spin-polarised): from 77 s (bands at 14 k-points) to 2.4 min (bands at 15 k-points) on 32 vCPUs (Intel Xeon), summing to 7.0 min.", "PBEsol+U single point, 2 runs (24 atoms, 4 k-points, spin-polarised): 7 to 12 s each on 4 vCPUs.", "PBEsol+U search for the lowest filling of the orbitals (24 atoms, 4 k-points, spin-polarised, light settings): 21 s on 4 vCPUs (Intel Xeon).", "Together these used 3.8 vCPU-hours."]}}